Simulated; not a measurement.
{"formula": "Zr2Zn3Ga3", "space_group": "Pmmm", "property": "electric field gradients and quadrupole couplings", "method": {"name": "r²SCAN", "program": "dft", "known_error": "In our tests on 74 crystals, 83 quadrupole couplings of various elements lay typically 10% from the measured ones, and within 25% four times in five, though small ones can be far off."}, "notes": ["The gradients are for atoms at rest. Vzz is the tensor's principal value of largest size. A coupling is the size of eQVzz/h, for the isotope's tabulated quadrupole moment Q (Stone, IAEA, INDC(NDS)-0833, 2021). A site's number counts its element's sites in the structure's order."], "caution": "Some of these results are doubtful; see the notes after them.", "structure": {"cell": {"a": 3.995, "b": 4.035, "c": 8.153}, "sites": [["Zr", "2q", 0, 0, 0.2542], ["Zn", "1b", 0.5, 0, 0], ["Zn", "1e", 0, 0.5, 0], ["Zn", "1g", 0, 0.5, 0.5], ["Ga", "1d", 0.5, 0, 0.5], ["Ga", "2t", 0.5, 0.5, 0.2407]], "relaxed_in": "r²SCAN", "starting_structure": "a calculated one from the Materials Project"}, "values": {"sites": {"Zr": {"Vzz_1e21_V_per_m2": -0.45, "asymmetry": 0.73, "isotope": "91Zr", "quadrupole_coupling_size_MHz": 1.91, "highest_NQR_line_MHz": 0.528}, "Zn1": {"Vzz_1e21_V_per_m2": 4.48, "asymmetry": 0.22, "isotope": "67Zn", "quadrupole_coupling_size_MHz": 13.2, "highest_NQR_line_MHz": 3.93}, "Zn2": {"Vzz_1e21_V_per_m2": 4.7, "asymmetry": 0.27, "isotope": "67Zn", "quadrupole_coupling_size_MHz": 13.9, "highest_NQR_line_MHz": 4.1}, "Zn3": {"Vzz_1e21_V_per_m2": 5.38, "asymmetry": 0.12, "isotope": "67Zn", "quadrupole_coupling_size_MHz": 15.9, "highest_NQR_line_MHz": 4.75}, "Ga1": {"Vzz_1e21_V_per_m2": 10.4, "asymmetry": 0.48, "Vzz_axis": "along b", "isotope": "69Ga", "quadrupole_coupling_size_MHz": 43.2, "highest_NQR_line_MHz": 22.4}, "Ga2": {"Vzz_1e21_V_per_m2": 9.69, "asymmetry": 0.16, "Vzz_axis": "along c", "isotope": "69Ga", "quadrupole_coupling_size_MHz": 40.0, "highest_NQR_line_MHz": 20.1}}}, "ground_state": {"method": "r²SCAN", "program": "dft", "energy_above_hull_meV_per_atom": 0, "magnetic_order": "none"}, "notes_on_the_results": {"notes": ["By Löwdin's projections, Ga1's p orbital along the axis of Vzz holds 0.68 electrons, and the two across it 0.89 each on average; Ga2's p orbital along the axis of Vzz holds 0.80 electrons, and the two across it 0.94 each on average. These counts move charge from anions to cations, so they compare only between sites with like neighbours, and to about 0.03 electron. In our tests such counts followed large changes of a gradient, but not always those of about 10%.", "At Zr, Zn1, Zn2 and Zn3, a coarser mesh of k-points may change the gradient by up to a quarter, or by 0.04 × 10²¹ V/m² where it is small."]}, "run_times": {"this_property": ["r²SCAN single point with electric field gradients, 2 runs (8 atoms): 13 s (1,452 k-points) and 20 s (2,940 k-points) on 16 vCPUs (AMD EPYC).", "r²SCAN single point (8 atoms, 648 k-points): 25 s on 4 vCPUs (AMD EPYC).", "Together these used 10 vCPU-minutes."]}}